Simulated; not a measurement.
{"material": "amorphous SiO₂/largely crystalline HfO₂ with an oxide layer of 75% Pa and 25% In", "family": "dipole layers between amorphous silica and largely crystalline hafnia", "design": {"dopant": "In", "codopant": "Pa", "share": 75}, "added_cations_1e14_per_cm2": {"In": 1.81, "Pa": 5.44}, "method": "Learned potentials made this structure. NEP89 quenched the two films, and PET-MAD relaxed them, and then, with every mass set to 25 u, melted the middle of the stack at 5000 K, held it at 3200 K for 4.5 ps, cooled it to 1400 K in 9 ps and then to 100 K, and relaxed it. r²SCAN at 500 eV (PAW, Γ point, dipole correction) then relaxed it for up to 12 steps, towards 0.12 eV/Å. Atoms tagged 0 stayed where the potentials put them, and those tagged 2 moved as one body. The undoped stacks' and crystalline oxides' values were calculated beforehand in the DFT code, with the same PAW files. A threshold shift is the vacuum step of a blank, which is the same stack with a layer of HfO₂, less this stack's.", "check_against_measurements": "This method missed its check: for six elements, differences between mean shifts were 0.32 V off, where 0.25 was allowed and predicting no change gives 0.44. That supports a large change's direction, and not its size. The other quantities are unchecked. No measured shift was compared for In. No measured shift was compared for Pa.", "limits": "There is no silicon channel, gate metal or fixed charge, and the layer was put at the interface by hand. The potentials have no explicit long-range electrostatics. PET-MAD's energies favour large dipoles more than r²SCAN's do, so it probably exaggerates differences between layers. The slab's free faces can set its gap. The melt's height is fixed by an assumed volume for each oxide, which the added thickness mostly repeats.", "note": "This is one small glass. Its step scatters from glass to glass by 0.6 to 1.2 V, depending on the layer, so only the mean of many is a prediction. A state's shares are as the DFT code divides it among the atoms, and another division would give other shares.", "zero_of_the_shifts": "The blank only adds HfO₂ to HfO₂, which should shift nothing, yet its vacuum step lies 0.26 ± 0.05 V from that of the stack with no layer, for an unknown cause. So the zero of these shifts is unsure by about that much, and those from the blank were mostly more negative than the measured ones. This layer's mean shift is negative from the blank and positive from the stack with no layer, so the calculation doesn't show which way it moves a threshold.", "threshold_shift_of_all_cells_V": {"mean": -0.176, "standard_error": 0.06, "cells": 127, "mean_from_the_stack_with_no_layer": 0.085}, "r2SCAN": {"vacuum_step_hafnia_less_silica_eV": -2.417, "slab_gap_eV": 2.637, "highest_filled_state_shares": {"O": 0.93, "Si": 0.0, "Hf": 0.06, "Pa": 0.0, "In": 0.01}, "lowest_empty_state_shares": {"O": 0.13, "Si": 0.0, "Hf": 0.01, "Pa": 0.86, "In": 0.0}, "threshold_shift_V": 0.592, "largest_force_left_eV_per_angstrom": 0.099, "dopants": {"In": {"effective_coordination_number": 4.76, "oxygen_bond_angstrom": 2.133, "share_of_its_oxygens_on_Si": 0.3, "share_of_its_oxygens_on_Hf": 0.8}, "Pa": {"effective_coordination_number": 5.75, "oxygen_bond_angstrom": 2.203, "share_of_its_oxygens_on_Si": 0.3, "share_of_its_oxygens_on_Hf": 0.6}}, "Si_O_Si_bridges": 39, "oxygens_on_one_Si": 18, "O_O_bonds": 0}, "structure_from_the_learned_potentials": {"cell_angstrom": [10.5, 10.5, 30.0], "elements": "O Si O O O O O O Si Si O O O Si O O O Si O O Si O O O Si Si O Si Si Si Si O O O O O O Si Si O Si O Si O O O O O Si Si O O O Si O O O Si O O Si O Si O O Si Si O O O O O Hf O O O Hf O O O O O O O O O Hf O Hf O O O O O O O Hf O O O O O Hf O Hf O O O Hf O Hf Hf Hf O O O Hf O Hf Hf O O O Hf Hf O Hf O Hf O O Hf O O O Hf O Hf Hf Hf O Hf O O Pa O Pa O O O O O O Pa O Pa O Pa O O O In O O O O In O Pa O", "tags": "11000011000111110101000110110001100010001001010111000100100101010110100021211122221122221212212211122111121222221212111121122122212211111212211111111111111111111111111111", "positions_angstrom": [[10.408, 3.992, 12.603], [0.747, 1.18, 9.529], [7.84, 9.416, 5.896], [8.157, 5.403, 7.685], [1.144, 0.239, 6.142], [3.814, 4.537, 5.883], [6.019, 8.872, 10.603], [6.291, 0.915, 10.047], [5.002, 1.686, 6.418], [2.759, 5.348, 6.845], [5.724, 2.92, 5.672], [1.683, 0.284, 10.482], [3.966, 9.964, 9.529], [5.225, 4.554, 11.389], [8.985, 1.782, 12.67], [6.424, 0.996, 13.386], [7.448, 3.324, 9.193], [10.414, 2.41, 12.188], [1.737, 1.59, 8.264], [3.844, 4.688, 12.282], [8.158, 5.497, 6.057], [0.932, 2.723, 5.944], [3.029, 6.828, 6.264], [9.138, 5.012, 10.101], [0.657, 8.181, 11.634], [9.995, 9.21, 8.948], [10.105, 8.521, 10.405], [1.971, 1.904, 14.373], [6.322, 9.556, 6.462], [4.019, 7.942, 6.88], [8.679, 4.283, 8.735], [5.217, 5.753, 10.254], [3.146, 9.017, 14.542], [1.177, 5.092, 6.744], [6.14, 9.698, 8.079], [0.122, 8.522, 5.899], [9.563, 0.418, 18.658], [4.744, 5.787, 8.742], [5.435, 4.437, 6.126], [9.903, 0.354, 8.997], [7.962, 0.58, 13.095], [5.652, 0.36, 5.801], [0.051, 3.935, 6.522], [6.521, 1.872, 17.583], [9.838, 3.474, 7.917], [5.164, 3.206, 10.426], [8.956, 8.503, 7.935], [2.209, 8.369, 11.098], [2.938, 9.813, 10.793], [6.108, 2.391, 9.382], [4.578, 7.365, 8.316], [5.369, 8.294, 6.048], [9.338, 4.465, 5.568], [7.006, 8.706, 11.856], [8.583, 6.984, 5.657], [2.973, 9.179, 6.789], [0.168, 2.299, 10.57], [1.333, 9.26, 6.746], [5.412, 1.902, 7.963], [3.81, 10.24, 12.068], [9.041, 8.372, 6.313], [6.246, 8.698, 13.315], [1.845, 1.586, 6.645], [8.452, 6.668, 14.034], [5.596, 4.886, 7.689], [7.43, 3.212, 17.507], [5.596, 10.016, 9.56], [3.397, 1.702, 6.235], [6.695, 4.69, 12.112], [3.217, 5.222, 8.428], [0.969, 8.95, 8.303], [6.674, 5.241, 5.428], [6.541, 7.746, 24.146], [0.587, 5.761, 14.949], [10.498, 6.008, 24.519], [10.216, 7.88, 18.853], [0.147, 1.675, 17.267], [9.399, 2.508, 20.906], [2.44, 9.504, 24.566], [5.244, 9.495, 24.516], [2.758, 4.248, 22.742], [0.039, 4.259, 22.556], [2.713, 7.678, 19.655], [1.285, 2.63, 20.38], [2.44, 5.998, 24.56], [8.014, 0.749, 22.755], [6.54, 0.747, 24.142], [7.686, 9.5, 24.572], [0.097, 0.777, 20.428], [0.045, 0.751, 22.559], [10.248, 5.013, 18.447], [10.49, 2.511, 24.51], [2.764, 0.749, 22.751], [4.5, 5.942, 20.766], [5.295, 7.741, 22.558], [8.017, 7.754, 22.762], [8.568, 9.125, 19.034], [8.989, 2.771, 17.276], [4.17, 0.828, 18.778], [5.287, 4.245, 22.55], [2.434, 2.503, 24.561], [1.49, 3.019, 17.624], [2.776, 2.395, 19.09], [9.217, 9.592, 20.898], [6.714, 5.926, 17.424], [0.047, 7.765, 22.566], [1.326, 9.556, 20.543], [8.011, 4.255, 22.749], [3.878, 5.998, 23.033], [7.681, 2.5, 24.561], [9.129, 6.004, 23.046], [1.29, 4.252, 24.139], [3.055, 5.746, 19.009], [5.293, 0.742, 22.555], [3.986, 3.979, 18.871], [5.243, 5.991, 24.511], [2.751, 9.617, 18.965], [3.968, 2.353, 20.913], [0.69, 7.514, 20.574], [5.934, 10.494, 17.489], [5.239, 2.499, 24.508], [5.333, 9.868, 15.731], [5.996, 7.152, 15.905], [1.296, 7.754, 24.149], [1.291, 0.752, 24.144], [9.576, 6.065, 20.98], [3.88, 9.499, 23.038], [7.686, 5.996, 24.57], [9.124, 2.504, 23.036], [6.616, 9.972, 19.584], [10.496, 9.512, 24.53], [3.874, 2.499, 23.032], [2.294, 8.979, 17.112], [7.643, 9.463, 17.189], [6.952, 4.272, 16.367], [5.448, 0.936, 20.533], [4.196, 9.548, 20.852], [6.536, 4.248, 24.138], [4.758, 10.423, 13.768], [9.133, 9.504, 23.05], [2.765, 7.751, 22.754], [10.371, 4.272, 20.391], [3.326, 6.317, 14.674], [7.209, 7.367, 19.263], [0.069, 6.396, 16.935], [8.484, 10.291, 14.458], [8.73, 5.58, 12.117], [6.675, 2.359, 20.633], [4.873, 6.439, 18.217], [8.427, 6.778, 16.875], [0.982, 1.027, 15.476], [2.257, 6.232, 17.267], [0.462, 6.599, 12.08], [2.021, 5.248, 13.486], [2.047, 3.476, 14.66], [7.954, 8.326, 15.147], [4.67, 8.93, 18.181], [5.38, 7.881, 20.079], [7.82, 7.344, 11.546], [1.55, 5.581, 20.392], [10.194, 8.349, 15.827], [1.097, 9.442, 14.747], [1.501, 0.727, 18.658], [8.03, 9.969, 11.904], [3.423, 1.261, 14.413], [7.103, 4.303, 18.786], [5.605, 4.062, 20.375], [0.334, 9.094, 12.916], [3.887, 7.818, 16.139], [1.146, 1.683, 12.981]]}, "structure_after_r2SCAN": {"cell_angstrom": [10.5, 10.5, 30.0], "elements": "O Si O O O O O O Si Si O O O Si O O O Si O O Si O O O Si Si O Si Si Si Si O O O O O O Si Si O Si O Si O O O O O Si Si O O O Si O O O Si O O Si O Si O O Si Si O O O O O Hf O O O Hf O O O O O O O O O Hf O Hf O O O O O O O Hf O O O O O Hf O Hf O O O Hf O Hf Hf Hf O O O Hf O Hf Hf O O O Hf Hf O Hf O Hf O O Hf O O O Hf O Hf Hf Hf O Hf O O Pa O Pa O O O O O O Pa O Pa O Pa O O O In O O O O In O Pa O", "tags": "11000011000111110101000110110001100010001001010111000100100101010110100021211122221122221212212211122111121222221212111121122122212211111212211111111111111111111111111111", "positions_angstrom": [[10.518, 4.001, 12.552], [0.758, 1.169, 9.499], [7.84, 9.416, 5.896], [8.157, 5.403, 7.685], [1.144, 0.239, 6.142], [3.814, 4.537, 5.883], [6.033, 8.877, 10.579], [6.33, 0.91, 10.041], [5.002, 1.686, 6.418], [2.759, 5.348, 6.845], [5.724, 2.92, 5.672], [1.676, 0.263, 10.463], [3.983, 9.998, 9.473], [5.308, 4.527, 11.337], [9.109, 1.781, 12.568], [6.546, 1.014, 13.207], [7.448, 3.324, 9.193], [10.528, 2.426, 12.105], [1.737, 1.59, 8.264], [3.927, 4.64, 12.238], [8.158, 5.497, 6.057], [0.932, 2.723, 5.944], [3.029, 6.828, 6.264], [9.181, 4.99, 10.1], [0.748, 8.162, 11.55], [9.995, 9.21, 8.948], [10.137, 8.5, 10.393], [2.141, 1.918, 14.218], [6.322, 9.556, 6.462], [4.019, 7.942, 6.88], [8.679, 4.283, 8.735], [5.241, 5.751, 10.247], [3.36, 8.993, 14.403], [1.177, 5.092, 6.744], [6.14, 9.698, 8.079], [0.122, 8.522, 5.899], [9.836, 0.327, 18.434], [4.744, 5.787, 8.742], [5.435, 4.437, 6.126], [9.903, 0.354, 8.997], [8.083, 0.574, 12.946], [5.652, 0.36, 5.801], [0.051, 3.935, 6.522], [6.754, 1.819, 17.337], [9.838, 3.474, 7.917], [5.178, 3.183, 10.408], [8.956, 8.503, 7.935], [2.287, 8.344, 10.986], [2.96, 9.82, 10.722], [6.124, 2.374, 9.361], [4.578, 7.365, 8.316], [5.369, 8.294, 6.048], [9.338, 4.465, 5.568], [7.116, 8.684, 11.734], [8.583, 6.984, 5.657], [2.973, 9.179, 6.789], [0.233, 2.348, 10.495], [1.333, 9.26, 6.746], [5.412, 1.902, 7.963], [3.848, 10.25, 11.99], [9.041, 8.372, 6.313], [6.424, 8.694, 13.23], [1.845, 1.586, 6.645], [8.644, 6.702, 13.878], [5.596, 4.886, 7.689], [7.676, 3.151, 17.276], [5.608, 10.031, 9.541], [3.397, 1.702, 6.235], [6.769, 4.675, 12.06], [3.217, 5.222, 8.428], [0.969, 8.95, 8.303], [6.674, 5.241, 5.428], [6.862, 7.645, 23.905], [0.819, 5.832, 14.783], [10.818, 5.906, 24.278], [10.499, 7.823, 18.653], [0.406, 1.648, 17.092], [9.7, 2.415, 20.648], [2.76, 9.402, 24.326], [5.565, 9.394, 24.275], [3.078, 4.147, 22.502], [0.359, 4.158, 22.315], [3.046, 7.581, 19.436], [1.588, 2.536, 20.181], [2.76, 5.897, 24.32], [8.334, 0.648, 22.514], [6.86, 0.645, 23.902], [8.006, 9.399, 24.332], [0.388, 0.699, 20.203], [0.365, 0.649, 22.318], [10.537, 5.002, 18.212], [10.81, 2.41, 24.269], [3.084, 0.647, 22.51], [4.768, 5.836, 20.535], [5.615, 7.639, 22.317], [8.337, 7.652, 22.521], [8.832, 9.066, 18.813], [9.236, 2.706, 17.094], [4.444, 0.729, 18.536], [5.608, 4.144, 22.309], [2.754, 2.401, 24.32], [1.761, 2.977, 17.465], [3.066, 2.297, 18.879], [9.495, 9.501, 20.666], [7.002, 5.879, 17.201], [0.367, 7.663, 22.326], [1.615, 9.452, 20.309], [8.331, 4.153, 22.509], [4.198, 5.896, 22.792], [8.001, 2.399, 24.32], [9.449, 5.902, 22.805], [1.61, 4.151, 23.898], [3.331, 5.63, 18.753], [5.614, 0.641, 22.314], [4.274, 3.875, 18.63], [5.563, 5.89, 24.27], [3.001, 9.525, 18.718], [4.266, 2.254, 20.676], [1.0, 7.42, 20.356], [6.152, 10.438, 17.282], [5.559, 2.397, 24.268], [5.542, 9.802, 15.544], [6.261, 7.117, 15.732], [1.616, 7.652, 23.908], [1.611, 0.651, 23.903], [9.876, 5.972, 20.74], [4.2, 9.398, 22.797], [8.006, 5.895, 24.33], [9.444, 2.402, 22.795], [6.874, 9.866, 19.362], [10.816, 9.41, 24.289], [4.195, 2.398, 22.791], [2.479, 8.891, 16.898], [7.865, 9.412, 16.986], [7.235, 4.223, 16.129], [5.74, 0.845, 20.307], [4.487, 9.46, 20.624], [6.856, 4.146, 23.897], [4.901, 10.433, 13.613], [9.453, 9.402, 22.809], [3.085, 7.65, 22.514], [10.674, 4.193, 20.13], [3.52, 6.337, 14.468], [7.454, 7.298, 19.025], [0.338, 6.461, 16.769], [8.598, 10.303, 14.317], [8.798, 5.563, 12.07], [6.964, 2.263, 20.382], [5.141, 6.348, 18.002], [8.702, 6.742, 16.664], [1.188, 1.01, 15.312], [2.545, 6.212, 17.041], [0.568, 6.577, 11.991], [2.134, 5.239, 13.304], [2.168, 3.492, 14.51], [8.096, 8.354, 14.99], [4.902, 8.829, 17.941], [5.612, 7.784, 19.833], [7.889, 7.3, 11.421], [1.848, 5.491, 20.156], [10.359, 8.379, 15.687], [1.325, 9.416, 14.649], [1.77, 0.655, 18.448], [8.153, 9.941, 11.77], [3.602, 1.293, 14.294], [7.37, 4.239, 18.555], [5.899, 3.975, 20.134], [0.503, 9.09, 12.842], [4.123, 7.72, 15.914], [1.298, 1.71, 12.843]]}, "run_times": ["melt and quench of 2 cells with the learned potential PET-MAD, 64 runs (170 atoms): 4,447 to 6,312 s each on 4 vCPUs (AMD EPYC).", "r²SCAN relaxation, 128 runs (170 atoms): 335 to 3,341 s each on 16 vCPUs (AMD EPYC, Intel Xeon).", "HSE06 single point, 4 runs (170 atoms): 583 to 734 s each on 16 vCPUs (AMD EPYC)."]}